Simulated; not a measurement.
{"formula": "Pd3Au2Zn", "space_group": "Cmmm", "property": "relaxed structure and formation energy", "method": {"name": "r²SCAN", "program": "dft", "known_error": "On alloys and other crystals with few anions or none in our tests, it missed measured formation enthalpies by 0.05 eV per atom and volumes by 1.5% on average. Its competing phases and elements may have used one too. Put on one zero, their energies agreed within 0.13 meV per atom in nine of ten, but about one magnetic run in fifty ended in another state."}, "notes": ["The values with spin–orbit coupling rest on a further run, with no atom moved. All the others leave it out.", "The hull is built from a list of measured and predicted phases of these elements, in the same method. Most of those were relaxed by a learned potential and then loosely by DFT, which in a few left the potential's cell as it was.", "In our tests the cohesive energies of 22 transition metals missed by 0.4 eV per atom on average, and a compound carries its elements' errors in proportion.", "The states at the Fermi level are averaged over about 0.1 eV.", "A label such as Pd1 counts that element's sites, in the structure's order.", "The formation energy is relative to fcc Pd (ferromagnetic in r²SCAN, unlike the real metal; the moments lower it by about 10 meV per atom), fcc Au and hcp Zn.", "Our list of phases has no other structure of this formula, so none was compared."], "values": {"formation_energy_eV_per_atom": -0.294, "energy_above_hull_meV_per_atom": 10, "cohesive_energy_eV_per_atom": 3.73, "band_gap_eV": 0.0, "states_at_fermi_level_per_eV_per_atom": 0.19, "unenhanced_sommerfeld_coefficient_mJ_per_K2_per_mol_of_atoms": 0.45, "density_g_per_cm3": 13.85, "volume_Å3_per_atom": 15.55, "magnetic_order": "none", "formation_energy_with_spin_orbit_eV_per_atom": -0.295, "band_gap_with_spin_orbit_eV": 0.0, "states_at_fermi_level_with_spin_orbit_per_eV_per_atom": 0.21, "dimensions_of_bonding": 3, "is_polar": false, "nearest_neighbours_Å": {"Pd–Zn": 2.55, "Pd–Au": 2.75}, "neighbours": {"Pd1": "4 Zn at 2.73 Å, 4 Au at 2.78 Å and 6 Pd (4 at 3.03 and 2 at 3.10 Å)", "Pd2": "2 Zn at 2.55 Å, 6 Au (4 at 2.75 and 2 at 2.82 Å) and 4 Pd (2 at 3.03 and 2 at 3.10 Å)", "Au": "8 Pd (4 at 2.75, 2 at 2.78 and 2 at 2.82 Å) and 4 Au (2 at 3.06 and 2 at 3.10 Å)", "Zn": "8 Pd (4 at 2.55 and 4 at 2.73 Å)"}, "shortest_distances_of_other_pairs_Å": {"Zn–Zn": 3.1, "Au–Zn": 3.22}, "lowest_mixture_of_other_formulas": [{"formula": "Pd2AuZn", "space_group": "P4/mmm", "share_of_atoms": 0.667, "formation_energy_eV_per_atom": -0.401, "structure_is_from": "Alexandria"}, {"formula": "PdAu", "space_group": "I4_1/amd", "share_of_atoms": 0.333, "formation_energy_eV_per_atom": -0.111, "structure_is_from": "our own calculations"}], "energy_above_that_mixture_meV_per_atom": 10}, "structure": {"cell": {"a": 4.504, "b": 13.368, "c": 3.1}, "sites": [["Pd", "2a", 0, 0, 0], ["Pd", "4i", 0, 0.3483, 0], ["Au", "4j", 0, 0.1723, 0.5], ["Zn", "2c", 0.5, 0, 0.5]], "relaxed_in": "r²SCAN", "before_relaxation": {"source": "a calculated one from the Alexandria database", "space_group": "Cmmm", "cell": {"a": 4.576, "b": 13.662, "c": 3.08}, "sites": [["Pd", "2a", 0, 0, 0], ["Pd", "4i", 0, 0.3479, 0], ["Au", "4j", 0, 0.1725, 0.5], ["Zn", "2c", 0.5, 0, 0.5]]}}, "notes_on_the_results": {"notes": ["DFT reaches this structure both by itself and after a learned potential has taken the relaxation's first steps. No distortion of lower symmetry was looked for, except any that an order of spins or orbitals brings, so the crystal may be unstable against one.", "The relaxed crystal is itself among the listed phases, one from Alexandria.", "No lower state came from starting with parallel spins."]}, "run_times": {"relaxation_and_ground_state": ["The learned potential PET-MAD, first guess at the structure, which DFT may not use (6 atoms): 12 s on 4 vCPUs (AMD EPYC).", "r²SCAN single point, 6 runs (6 atoms): from 5 s (96 k-points, spin-polarised) to 21 s (936 k-points) on 4 vCPUs, summing to 68 s.", "r²SCAN relaxation, 4 runs (6 atoms): from 12 s (144 k-points, 5 steps) to 45 s (378 k-points, 13 steps) on 4 vCPUs, summing to 98 s.", "r²SCAN single point with band energies (6 atoms, 432 k-points, bands at 382 k-points): 28 s on 4 vCPUs (AMD EPYC).", "r²SCAN single point with density of states (6 atoms, 256 k-points, 2,048-point k-mesh for the density of states): 20 s on 4 vCPUs (AMD EPYC).", "r²SCAN+SOC single point with density of states (6 atoms, 256 k-points, 2,048-point k-mesh for the density of states): 85 s on 4 vCPUs (AMD EPYC).", "Together these used 21 vCPU-minutes."]}}